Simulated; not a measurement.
{"title": "A matched pair for the selective deposition of Al₂O₃: AlCl₃, with no inhibitor, on Ru(0001) and on SiO₂", "precursor": "AlCl₃ [aluminium trichloride]", "series": ["Selective deposition: AlCl₃ [aluminium trichloride], with no inhibitor, on two surfaces. The first is each member in turn, and the second is amorphous SiO₂ with 4.1 OH per nm²", "Selective deposition: each precursor, with no inhibitor, on two surfaces. The first is bare Ru(0001), and the second is amorphous SiO₂ with 4.1 OH per nm²"], "method": "Plane-wave PAW DFT, on periodic slabs. Learned potentials quenched any glass and proposed the poses and paths, and r²SCAN+rVV10 refined the lowest, so it gives the structures, bond lengths and charges. The other functionals' energies are single points on those structures, with hybrids only where the slab has a gap. A lower pose or path may exist, and only a few sorts of first reaction were searched.", "known_errors": "Such calculations failed our test of whether they predict a measured selectivity. A kinetic rule, which we fixed beforehand, turned their energies into a call of growth on one surface, on the other, or with no selectivity. It was right for 22 of 50 published cases (44%), where always saying “no selectivity” is right for 25. Of the 25 selective cases it got 6 and had 3 backwards, and it called 9 of the other 25 selective. Where all the functionals agreed it was right for 19 of 38. On 24 further cases it got 11, as does that same guess. This tests the slabs, the energies and that rule together, and says nothing of any one energy's accuracy. The simpler comparisons of rates that are given here weren't tested themselves, and neither they nor the methods' agreement should be read as a forecast of whether or where a film grows. Each surface is one small, ideal patch, which is taken to stay as it is. A rate is that of the most reactive site that was found, however scarce, so a face with few such sites can seem as reactive as one with many. Steps, grain boundaries, dirt, later reactions, the precursor's decomposition in the gas and the growth of nuclei are left out, so a ratio of first steps' rates isn't a film's selectivity. This method's transition states missed our check against measurements: r²SCAN+rVV10 put 18 of 19, mostly of small molecules on silicon and metals, lower against the gas than experiments do, and was off by 0.38 eV on average (76% of their mean size, or 3.7 decades in a rate at 250 °C), and rev-vdW-DF2 by 0.30 eV (59%). A second check judged r²SCAN+rVV10's mean errors by pass marks that we fixed beforehand. Its measurements are mostly of small molecules, and its desorptions mostly of weakly bound ones, near 200 K. The 55 free-energy barriers to desorption from metals were 22% off, mostly too high, which passes, but is no better than guessing one value for all (rev-vdW-DF2 was 30% off, mostly too low, and misses). Without Au and Ag r²SCAN+rVV10's error is 32%, which would miss. The 31 on bare oxides and graphite were 18% off, which passes (rev-vdW-DF2 was 29% off, and misses). The 20 prefactors of desorption were 1.5 decades off, mostly too high, which only just passes, but is no better than guessing one value for all. The 16 free-energy barriers to a first reaction on metals were 26% off, mostly too low, which misses (rev-vdW-DF2 was 26% off, mostly too low, and misses). The 14 free-energy barriers to a layer's decomposition on metals were 51% off, mostly too high, which misses, and is no better than guessing one value for all (rev-vdW-DF2 was 50% off, and misses). The worst was four times too high, in a perfect layer that left its fragments no free site, and 3 more layers gave no value. The 10 chances that a precursor reacts at a collision were 4.2 decades off, too high in 8, which misses, and is no better than guessing one value for all (rev-vdW-DF2 was 4.0 decades off, too high in 8, and misses). About half of those references are our estimates from the dose that saturates a face, whereas the calculation is for its best site. The 12 chances that H₂ or CH₄ reacts at a collision with a metal were 1.6 decades off, too high in 12, which passes (rev-vdW-DF2 was 1.0 decades off, too high in 10, and passes). The 43 full layers' densities were 27% off, which misses. On metals the outcome was right for 42 of 43 molecules that react on heating, and 18 of 27 that leave whole, which misses. Another 5 of its slowest cases hadn't ended. No rate was checked for a precursor of Mo, Ru or Hf, on a native oxide, or for any precursor on a layer. The SiO₂ slab isn't in its lowest form. The values here count from the slab as it was prepared, unless they say otherwise.", "definitions": "Energies are electronic ones, in eV, with no zero-point term. A binding energy, a top and a reaction energy count from the surface and the molecule apart, and are negative where they lie lower. A reaction's top is its highest saddle, or what stands in for one, and its products may lie higher still. Its barrier is that top above the whole molecule's bound state, as it's given. No barrier was searched between that state and the gas or a path's start, so the desorption barrier is taken as the binding's size. A reaction's values are those of the site where its path was followed, and its product may lie lower at another. A table of the fastest reaction's rates takes each method's own fastest at each temperature. A star marks what is bound to the surface, and ·H a molecule or ligand that has taken up a hydrogen.", "rates": {"about": "Rates are by transition-state theory, from each named method's energies on r²SCAN+rVV10's structures, with a value for each temperature. The spread is the range of the methods' logarithms. rev-vdW-DF2 and optB88-vdW are close kin, so their agreement shows little. Gases are ideal, with their translation, rigid rotation, symmetry number and spin. Calculated vibrations are r²SCAN+rVV10's harmonic ones, of the whole molecule and of the surface's light atoms that it engages. A small imaginary one counts as real, and any under 50 cm⁻¹ is raised to that. Every site is taken to cover 0.2 nm², to match the calculated one, to ignore its neighbours and to trap each molecule that strikes it while it's empty. Desorption follows from that by detailed balance. “At once” marks a constant over kT/h, about 10¹³ s⁻¹, where this theory fails and no spread is given. A reaction's rate is how fast an unreacted site is converted for good, if that were its only reaction. A product can fall back until its by-product leaves, or until a further step uses it up, which is assumed to take a second. Only the time that a site spends unreacted is counted, so a rate can exceed that step's. The rate includes the wait for a molecule, so it can't exceed the collisions, and methods that all reach that limit may still differ on the barrier. Tunnelling, other conformers and a weakly bound molecule's free gliding are left out, so the spread isn't the whole error. These are single steps on an ideal face, and not rates of growth.", "celsius": [150, 250, 350], "pressures_Pa": {"precursor": 10}}, "surfaces": {"Ru(0001)": {"is": "bare Ru(0001)", "work_function_eV": {"r²SCAN+rVV10": 5.15}}, "SiO₂": {"is": "amorphous SiO₂ with 4.1 OH per nm²", "note": "This is one patch of 1.5 nm² of one glass, whose sites differ from each other and from other patches'. It has strained small rings, and hollows about 5 Å deep.", "its_form_here": "These are the values of another form of the surface, 0.02 eV below the prepared one in r²SCAN+rVV10, to which it relaxed once a molecule was taken off.", "slab's_band_edges_from_the_vacuum_eV": {"r²SCAN+rVV10": {"highest_filled": -7.92, "lowest_empty": -1.73}, "HSE06-D3(BJ)": {"highest_filled": -8.86, "lowest_empty": -1.54}}}}, "precursor_on_the_clean_surfaces": {"Ru(0001)": {"cell": "1.01 nm², 64 atoms before the gas, 3×3 k-points and 510 eV", "whole_molecule": {"held_by": "3 bonds between its Al and the face's Ru and 2 bonds between its Cl and the face's Ru", "shortest_distances_Å": {"its Al to the face's Ru": 2.49, "its Cl to the face's Ru": 2.46}, "its_most_stretched_bond": "Al–Cl, by 10%", "bader_charge_of_the_bound_molecule_e": 0.07, "binding_energy_eV": {"r²SCAN+rVV10": -2.65, "rev-vdW-DF2": -2.29, "optB88-vdW": -2.25, "spread": "0.40 eV (15%)"}, "vibrations": "calculated", "desorption": {"log10_prefactor_per_second_at_250_C": 16.5, "log10_rate_constant_per_second": {"r²SCAN+rVV10": [-13.8, -8.0, -4.1], "rev-vdW-DF2": [-9.6, -4.6, -1.2], "optB88-vdW": [-9.2, -4.3, -0.9], "spread": [4.6, 3.7, 3.2]}}}, "fastest_reaction_by_r²SCAN+rVV10_at_250_C": {"equation": "AlCl₃ → AlCl₂* + Cl*", "doubts": ["Some of these results are doubtful; see the notes after them."], "sort": "scission of its Al–Cl bond", "lengths_at_its_top_Å": {"Al–Cl, parting": 2.46}, "bader_charge_of_the_gas's_atoms_at_its_end_e": 0.11, "barrier_eV": {"r²SCAN+rVV10": 0.03, "rev-vdW-DF2": 0.03, "optB88-vdW": 0.05, "spread": "0.02 eV"}, "top_eV": {"r²SCAN+rVV10": -2.62, "rev-vdW-DF2": -2.26, "optB88-vdW": -2.21, "spread": "0.41 eV (16%)"}, "reaction_energy_eV": {"r²SCAN+rVV10": -2.92, "rev-vdW-DF2": -2.56, "optB88-vdW": -2.46, "spread": "0.46 eV (16%)"}, "vibrations": "calculated", "log10_prefactor_per_second_at_250_C": 12.5, "notes_on_the_results": {"doubts": ["By r²SCAN+rVV10 at 250 °C its product mostly falls back, so its rate rests on the assumed further step, and would be higher if that is quicker, as when its parts move apart on the metal or one of them desorbs."]}}, "log10_rate_of_the_fastest_reaction_per_site_per_second": {"r²SCAN+rVV10": [3.1, 2.5, 2.1], "rev-vdW-DF2": [3.2, 2.6, 2.2], "optB88-vdW": [2.3, 1.9, 1.6], "spread": [0.9, 0.7, 0.6]}}, "SiO₂": {"cell": "1.45 nm², 101 atoms before the gas, 1×1 k-points and 540 eV", "whole_molecule": {"held_by": "1 bond between its Al and the face's O and 1 hydrogen bond between its Cl and the face's H", "shortest_distances_Å": {"its Al to the face's O": 1.85, "its Cl to the face's H": 2.28}, "its_most_stretched_bond": "Al–Cl, by 4%", "bader_charge_of_the_bound_molecule_e": 0.02, "binding_energy_eV": {"r²SCAN+rVV10": -1.88, "rev-vdW-DF2": -1.67, "optB88-vdW": -1.81, "HSE06-D3(BJ)": -1.91, "ωB97M-V": -1.79, "spread": "0.24 eV (13%)"}, "vibrations": "calculated", "desorption": {"log10_prefactor_per_second_at_250_C": 17.2, "log10_rate_constant_per_second": {"r²SCAN+rVV10": [-4.3, -0.2, 2.6], "rev-vdW-DF2": [-1.8, 1.8, 4.3], "optB88-vdW": [-3.5, 0.5, 3.1], "HSE06-D3(BJ)": [-4.7, -0.5, 2.3], "ωB97M-V": [-3.3, 0.7, 3.3], "spread": [2.9, 2.3, 2.0]}}}, "fastest_reaction_by_r²SCAN+rVV10_at_250_C": {"equation": "O–H* + AlCl₃ → O–AlCl₂* + HCl", "sort": "exchange of its Cl with the face's O–H", "lengths_at_its_top_Å": {"O–H, parting": 1.37, "H–Cl, forming": 1.43, "Al–O, forming": 1.78}, "barrier_eV": {"r²SCAN+rVV10": 0.68, "rev-vdW-DF2": 0.69, "optB88-vdW": 0.73, "HSE06-D3(BJ)": 0.77, "ωB97M-V": 0.75, "spread": "0.09 eV (13%)"}, "top_eV": {"r²SCAN+rVV10": -1.2, "rev-vdW-DF2": -0.98, "optB88-vdW": -1.09, "HSE06-D3(BJ)": -1.14, "ωB97M-V": -1.04, "spread": "0.22 eV (18%)"}, "reaction_energy_with_the_by_product_in_the_gas_eV": {"r²SCAN+rVV10": -0.86, "rev-vdW-DF2": -0.7, "optB88-vdW": -0.81, "HSE06-D3(BJ)": -0.85, "ωB97M-V": -0.87, "spread": "0.17 eV (20%)"}, "the_same_with_the_product_settled_to_a_lower_form_which_the_rates_do_not_use_eV": {"r²SCAN+rVV10": -1.38, "rev-vdW-DF2": -1.22, "optB88-vdW": -1.32, "HSE06-D3(BJ)": -1.36, "ωB97M-V": -1.35, "spread": "0.16 eV (12%)"}, "desorption_barrier_of_the_by_product_eV": {"r²SCAN+rVV10": 0.35, "rev-vdW-DF2": 0.29, "optB88-vdW": 0.31, "HSE06-D3(BJ)": 0.31, "ωB97M-V": 0.27, "spread": "0.08 eV (23%)"}, "vibrations": "calculated", "log10_prefactor_per_second_at_250_C": 11.8}, "log10_rate_of_the_fastest_reaction_per_site_per_second": {"r²SCAN+rVV10": [4.1, 4.3, 4.3], "rev-vdW-DF2": [4.2, 4.3, 4.3], "optB88-vdW": [4.0, 4.3, 4.3], "HSE06-D3(BJ)": [3.6, 4.3, 4.3], "ωB97M-V": [3.9, 4.3, 4.3], "spread": [0.6, 0.0, 0.0]}}}, "comparison": {"about": "These are calculated steps on ideal slabs, and no forecast of whether or where a film grows, even where the methods agree. A rule that we built on such steps called 22 of 50 published cases of selective deposition rightly (44%), where always saying “no selectivity” gets 25. What follows comes from the same states as the rates above. The precursor's uptake is how often an empty site gains it for at least a second. Where the bound molecule stays that long, every collision is assumed to count, less any that a calculated saddle before that state turns back. Otherwise it's the collisions times the chance of its likeliest reaction that leaves its central atom there. It has a range where a product can fall back or carry that atom off, or where the whole molecule, if it ignored its neighbours, would fill most sites but leaves within a second, as the further step that uses that state up takes a second or no time. Where r²SCAN+rVV10 has a by-product leave within that second, its calculated exit is the further step, and gives no range.", "log10_of_the_precursor's_uptake_on_Ru(0001)_over_that_on_SiO₂": {"r²SCAN+rVV10": [0.0, 0.0, 0.0], "rev-vdW-DF2": [0.0, 0.0, 0.0], "optB88-vdW": [0.0, 0.0, 0.0], "spread": [0.0, 0.0, 0.0]}, "at_250_C": "By r²SCAN+rVV10, on Ru(0001) the precursor binds by 2.6 eV and stays, and is assumed to be taken up at every collision, which is an upper limit, as any barrier on its way in is left out. On SiO₂ the precursor binds by 1.9 eV and stays, and is assumed to be taken up at every collision, which is an upper limit, as any barrier on its way in is left out. Its calculated uptake is within tenfold on the two by all 3 methods. It's over 1 s⁻¹ on both by all 3 methods."}, "run_times": {"about": "Measured hours of all the calculations that this pair draws on, most of which other records share. A card is a GPU.", "programs": ["dft", "dft", "PET-MAD-S 1.6.0", "simple-dftd3 1.7"], "r²SCAN+rVV10": {"core_hours": 132.25}, "rev-vdW-DF2": {"core_hours": 15.97}, "optB88-vdW": {"core_hours": 12.45}, "HSE06-D3(BJ)": {"core_hours": 12.33}, "ωB97M-V": {"core_hours": 33.66, "card_hours": 0.01}, "searches, and other runs": {"core_hours": 33.27, "card_hours": 0.04}}}